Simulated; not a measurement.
{"formula": "Ag2Zr(SeO3)2F2", "space_group": "Cmce", "property": "point defect", "of": {"defect": "interstitial O"}, "method": {"name": "HSE06 supercell at one k-point, with the atoms held where r²SCAN left them after a search in PBEsol, and corrected for its size", "program": "VASP 6.6.1, with our DFT code for the band gap and the permittivities, and pydefect 0.10.1 for the correction"}, "notes": ["Charges from 0 to −2 were calculated, in a supercell of 104 atoms whose images lie 9.7 Å apart. There, at one mean-value k-point, away from Γ, VASP relaxed twelve defect structures with PBEsol, and then, with r²SCAN, the best at each charge that the defect held. A relaxation stops, often at its first step in the second functional, once it is predicted to gain under 4 meV more in the first or 8 meV in the second, and that gain is counted. One that runs out of steps may have up to 50 meV left. The size correction (after Kumagai and Oba) uses a static permittivity of 8.8 to 10.7 by axis.", "Only its likeliest places were calculated, so a lower one may have been missed. Only the nearest neighbours are listed, so longer bonds may be left out.", "The remaining notes are on the crystal's structure and ground state.", "r²SCAN puts Cu's and Ag's filled d levels too high, so such a compound's gap is typically 0.8 to 1.5 eV too narrow, and can close."], "caution": "Some of these results are doubtful; see the notes after them.", "structure": {"cell": {"a": 7.404, "b": 31.432, "c": 6.29}, "sites": [["Ag", "8d", 0.2204, 0, 0], ["Ag", "8e", 0.25, 0.2328, 0.25], ["Zr", "8e", 0.25, 0.1193, 0.25], ["Se", "8f", 0, 0.0756, 0.6623], ["Se", "8f", 0, 0.182, 0.8721], ["O", "8f", 0, 0.0243, 0.7364], ["O", "8f", 0, 0.2353, 0.9161], ["O", "16g", 0.183, 0.0741, 0.491], ["O", "16g", 0.1823, 0.1685, 0.0259], ["F", "8f", 0, 0.0933, 0.1215], ["F", "8f", 0, 0.1453, 0.3869]], "relaxed_in": "r²SCAN", "starting_structure": "a measured one from the Crystallography Open Database"}, "values": {"host_band_gap_eV": 3.75, "stable_charges": [0, -2], "further_charges_may_be_stable": true, "transition_levels": [{"charges": "0/-2", "above_valence_band_eV": 2.52, "below_conduction_band_eV": 1.24}]}, "ground_state": {"method": "r²SCAN", "program": "our DFT code", "energy_above_hull_meV_per_atom": 0, "magnetic_order": "none"}, "notes_on_the_results": {"notes": ["VASP then ran HSE06 on four of the defect's structures and on the perfect cell, with the atoms held. Those are the states that were stable in r²SCAN or might become so, and the hybrid hasn't tested any other charge. The valence-band top is the perfect cell's highest level, moved by r²SCAN's step from its k-point to the true top, and the gap of 3.8 eV is HSE06's by our DFT code.", "As the Fermi level rises through the gap, the defect's charge goes from 0 to −2. (0/−2) lies 2.52 eV above the valence-band top and 1.24 eV below the conduction-band bottom. It takes more than one electron at once (negative U), and there the charge −1 lies 0.65 eV higher. No positive state was found to be stable in the gap.", "Counting from the valence-band top, the study from r²SCAN's energies, in the same gap, has (0/−2) at 2.28 eV.", "At a charge of −2, it has 1 Se at 1.87 Å and 1 Zr at 2.08 Å, and one O atom has moved 1.0 Å away from it. At a charge of 0, it has 1 Se at 1.61 Å.", "At a charge of 0, HSE06 leaves a force of 1.1 eV/Å, net of any in the perfect cell, on an atom, so that state might gain up to some tenths of an eV by relaxing.", "No run was made at a positive charge, since the search stops where PBEsol shows no level of the defect's own for more holes, so such a state isn't ruled out.", "HSE06 often makes so wide a gap too narrow, by a few tenths of an eV or, in the widest, by over 2 eV, so levels may lie further from one edge or both than is given, and one just inside the true gap may be missed."], "on_the_method": {"known_error": "This sort of defect wasn't checked systematically, but donors' levels deeper than 0.1 eV were 0.3 eV from measured ones on average, and anion vacancies' 0.5 eV."}}, "run_times": {"this_property": ["Our DFT code, r²SCAN single point (52 atoms, 12 k-points): 22 s on 4 vCPUs (AMD EPYC).", "Our DFT code, HSE06 single point (52 atoms, 12 k-points): 2.9 min on 32 vCPUs (AMD EPYC).", "Our DFT code, r²SCAN single point with band energies (52 atoms, 32 k-points, bands at 4 k-points): 14 s on 16 vCPUs (AMD EPYC).", "Our DFT code, r²SCAN DFPT Γ-point phonons, permittivity and Born charges with their ground state (52 atoms, 32 k-points, further k-points of its own for the field's response): 7.3 min on 16 vCPUs (AMD EPYC).", "pydefect, finite-size charge corrections, 18 runs: 2 to 6 s each on 4 vCPUs (AMD EPYC), summing to 60 s.", "Its runs, timed or not, include those on the perfect crystal, and the semilocal search for the defect's structures."]}}